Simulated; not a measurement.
{"formula": "GeS2", "space_group": "Fdd2", "property": "relaxed structure and ground state", "method": {"name": "r²SCAN", "program": "VASP 6.6.1", "in_general": "The crystal is relaxed with density functional theory in VASP, a plane-wave PAW code, using r²SCAN, a meta-GGA functional, with spin. DFT starts from a learned potential's guess (PET-MAD or PET-OMat) where that lies near the starting structure, and from the starting structure too where the guess goes far. A few collinear magnetic orders are tried wherever a moment survives, and the relaxation keeps the starting symmetry unless such an order lowers it. All this is at 0 K, for perfectly ordered crystals, without zero-point energy, spin–orbit coupling, a Hubbard U or long-range dispersion forces. VASP gives the energies, forces and stresses, and our own optimiser moves the atoms and the cell, with the stress corrected for the finite cutoff."}, "structure": {"cell": {"a": 11.673, "b": 22.712, "c": 7.28}, "sites": [["Ge", "8a", 0, 0, 0], ["Ge", "16b", 0.1205, 0.113, 0.257], ["S", "16b", 0.0492, 0.4266, 0.3116], ["S", "16b", 0.0665, 0.3716, 0.7952], ["S", "16b", 0.0913, 0.2728, 0.4058]], "relaxed_in": "r²SCAN", "starting_structure": "a calculated one from the Materials Project", "before_relaxation": {"space_group": "Fdd2", "cell": {"a": 11.668, "b": 22.674, "c": 7.262}, "sites": [["Ge", "8a", 0, 0, 0], ["Ge", "16b", 0.1211, 0.1128, 0.2565], ["S", "16b", 0.0483, 0.4265, 0.3112], ["S", "16b", 0.0655, 0.3714, 0.795], ["S", "16b", 0.0912, 0.2724, 0.4061]]}}, "values": {"volume_Å3_per_atom": 26.81, "density_g_per_cm3": 2.82, "formation_energy_eV_per_atom": -0.397, "cohesive_energy_eV_per_atom": 3.64, "band_gap_eV": 2.77, "least_direct_gap_eV": 2.86, "magnetic_order": "none"}, "notes_on_the_results": {"notes": ["Relaxed GeS₂: space group Fdd2, 18 atoms in the primitive cell, 26.81 Å³ per atom, 2.82 g/cm³", "Neighbours: Ge1 has 4 S at 2.23 Å [GeS₄ tetrahedron, angles 104 to 119°]. Ge2 has 4 S (1 at 2.22 and 3 at 2.23 Å) [GeS₄ tetrahedron, angles 101 to 114°]. S1 has 2 Ge at 2.23 Å (102° apart). S2 has 2 Ge at 2.23 Å (103° apart). S3 has 2 Ge at 2.22 and 2.23 Å (102° apart). The shortest Ge–Ge distance is 3.46 Å.", "Formation energy: −0.397 eV per atom, from Ge (space group Fd-3m) and orthorhombic S₈ (space group Fddd).", "Cohesive energy: 3.64 eV per atom, from free atoms. The elements' own are Ge 3.87, S 2.93. These all leave out spin–orbit coupling, which usually lowers a free atom's energy more than a bound one's, and so would probably lower the crystal's cohesive energy by up to about 0.06 eV per atom.", "Magnetism: no moments survive from a start with parallel spins.", "Band gap (r²SCAN): 2.77 eV, indirect, from a point near k = (1, 1, 0.22) to a point near k = (0, 0.45, 0.15). The least direct gap is 2.86 eV, at a point near k = (0.13, 0.46, 0.15). Here k is in the reciprocal axes of the conventional cell."]}, "run_times": {"this_calculation": ["The learned potential PET-MAD, first guess at the structure, which DFT may not use (18 atoms): 12 s on 4 vCPUs (AMD EPYC).", "VASP, r²SCAN single point (18 atoms, 15 k-points, spin-polarised, light settings): 5.7 min on 4 vCPUs (AMD EPYC).", "VASP, r²SCAN single point (18 atoms, 48 k-points): 2.7 min on 16 vCPUs (AMD EPYC).", "The learned potential PET-OMat, finite-difference Hessian to precondition DFT's relaxation (18 atoms): 8 s on 4 vCPUs (AMD EPYC).", "VASP, r²SCAN relaxation (18 atoms, 15 k-points, 4 steps): 4.2 min on 16 vCPUs (AMD EPYC).", "VASP, r²SCAN single point with band energies (18 atoms, 20 k-points, bands at 232 k-points): 20 min on 16 vCPUs (AMD EPYC).", "Together these used 7.6 vCPU-hours."]}}